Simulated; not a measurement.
{"formula": "C6H3ClN2O4", "space_group": "P2_1/c", "property": "electric field gradients and quadrupole couplings", "method": {"name": "r²SCAN+rVV10", "program": "dft", "known_error": "In our tests on 74 crystals, 83 quadrupole couplings of various elements lay typically 10% from the measured ones, and within 25% four times in five, though small ones can be far off."}, "notes": ["The gradients are for atoms at rest. Vzz is the tensor's principal value of largest size. A coupling is the size of eQVzz/h, for the isotope's tabulated quadrupole moment Q (Stone, IAEA, INDC(NDS)-0833, 2021). A site's number counts its element's sites in the structure's order.", "Our tests had no ²H, and no ¹⁴N in a molecule. Where water or a CH₃, NH₃ or NH₄ group turns, a measured coupling is an average, and can be far smaller.", "The remaining notes are on the crystal's structure and ground state.", "In a crystal of molecules, the gap in r²SCAN+rVV10 was typically 35 to 45% narrower than by G₀W₀ in our tests."], "caution": "Some of these results are doubtful; see the notes after them.", "values": {"sites": {"C1": {"Vzz_1e21_V_per_m2": 3.14, "asymmetry": 0.32}, "C2": {"Vzz_1e21_V_per_m2": 3.12, "asymmetry": 0.29}, "C3": {"Vzz_1e21_V_per_m2": -2.46, "asymmetry": 0.91}, "C4": {"Vzz_1e21_V_per_m2": -3.4, "asymmetry": 0.28}, "C5": {"Vzz_1e21_V_per_m2": -2.56, "asymmetry": 0.81}, "C6": {"Vzz_1e21_V_per_m2": 2.8, "asymmetry": 0.43}, "H1": {"Vzz_1e21_V_per_m2": 2.82, "asymmetry": 0.06, "isotope": "2H", "quadrupole_coupling_size_MHz": 0.195, "highest_NQR_line_MHz": 0.149}, "H2": {"Vzz_1e21_V_per_m2": 2.82, "asymmetry": 0.06, "isotope": "2H", "quadrupole_coupling_size_MHz": 0.195, "highest_NQR_line_MHz": 0.149}, "H3": {"Vzz_1e21_V_per_m2": 2.72, "asymmetry": 0.07, "isotope": "2H", "quadrupole_coupling_size_MHz": 0.188, "highest_NQR_line_MHz": 0.144}, "O1": {"Vzz_1e21_V_per_m2": -22.1, "asymmetry": 0.68, "isotope": "17O", "quadrupole_coupling_size_MHz": 13.7, "highest_NQR_line_MHz": 3.81}, "O2": {"Vzz_1e21_V_per_m2": -22.4, "asymmetry": 0.59, "isotope": "17O", "quadrupole_coupling_size_MHz": 13.8, "highest_NQR_line_MHz": 3.92}, "O3": {"Vzz_1e21_V_per_m2": -22.5, "asymmetry": 0.6, "isotope": "17O", "quadrupole_coupling_size_MHz": 13.9, "highest_NQR_line_MHz": 3.93}, "O4": {"Vzz_1e21_V_per_m2": -22.1, "asymmetry": 0.66, "isotope": "17O", "quadrupole_coupling_size_MHz": 13.7, "highest_NQR_line_MHz": 3.82}, "N1": {"Vzz_1e21_V_per_m2": -1.92, "asymmetry": 0.29, "isotope": "14N", "quadrupole_coupling_size_MHz": 0.951, "highest_NQR_line_MHz": 0.781}, "N2": {"Vzz_1e21_V_per_m2": -1.94, "asymmetry": 0.24, "isotope": "14N", "quadrupole_coupling_size_MHz": 0.961, "highest_NQR_line_MHz": 0.779}, "Cl": {"Vzz_1e21_V_per_m2": 35.9, "asymmetry": 0.19, "Vzz_axis": "towards a neighbouring C", "isotope": "35Cl", "quadrupole_coupling_size_MHz": 70.9, "highest_NQR_line_MHz": 35.7}}}, "structure": {"cell": {"a": 7.368, "b": 7.771, "c": 14.556, "beta": 115.02}, "sites": [["C", "4e", 0.2429, 0.2235, 0.1966], ["C", "4e", 0.2443, 0.1302, 0.7513], ["C", "4e", 0.247, 0.2406, 0.1028], ["C", "4e", 0.2496, 0.5312, 0.2114], ["C", "4e", 0.255, 0.0968, 0.5646], ["C", "4e", 0.2566, 0.5506, 0.118], ["H", "4e", 0.2331, 0.0963, 0.2247], ["H", "4e", 0.2389, 0.1407, 0.8241], ["H", "4e", 0.2664, 0.676, 0.0879], ["O", "4e", 0.1171, 0.0931, 0.952], ["O", "4e", 0.1848, 0.5374, 0.9129], ["O", "4e", 0.3204, 0.5412, 0.5876], ["O", "4e", 0.4028, 0.1698, 0.4592], ["N", "4e", 0.2285, 0.0862, 0.0428], ["N", "4e", 0.2811, 0.0758, 0.4712], ["Cl", "4e", 0.2435, 0.7109, 0.279]], "relaxed_in": "r²SCAN+rVV10", "starting_structure": "a measured one from the Crystallography Open Database"}, "ground_state": {"method": "r²SCAN+rVV10", "program": "dft", "energy_above_hull_meV_per_atom": 640, "magnetic_order": "none"}, "notes_on_the_results": {"notes": ["By Löwdin's projections, Cl's p orbital along the axis of Vzz holds 1.25 electrons, and the two across it 1.93 each on average. These counts move charge from anions to cations, so they compare only between sites with like neighbours, and to about 0.03 electron. In our tests such counts followed large changes of a gradient, but not always those of about 10%.", "Where the asymmetry is near 1, Vzz's sign and axis say little."]}, "run_times": {"this_property": ["r²SCAN+rVV10 single point with electric field gradients (64 atoms, 60 k-points): 47 s on 16 vCPUs (Intel Xeon).", "r²SCAN+rVV10 single point (64 atoms, 60 k-points): 45 s on 16 vCPUs (Intel Xeon).", "Together these used 25 vCPU-minutes."]}}